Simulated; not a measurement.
{"property": "adsorption energy", "adsorbate": "hexyne", "adsorbate_name": "3-hexyne", "adsorbate_formula": "C6H10", "surface": "W(110), with half a layer of O in threefold hollows (2×1)", "series": ["Adsorption of hexyne on metals with adsorbed O, changing the metal, with its usual cover of O"], "definition": "The energy of the slab with one adsorbate, less those of the relaxed clean slab and the free adsorbate, so that a negative one means binding. It has no zero-point, thermal or spin–orbit term.", "method": "Plane-wave PAW DFT, with a dipole correction and Gaussian smearing of 0.2 eV, extrapolated to none. r²SCAN+rVV10 relaxed the slabs at a cutoff of 570 eV with a Γ-centred 3×3 mesh. rev-vdW-DF2 and vdW-DF2 each relaxed the lowest structure and its references again, with no search of its own (so a looser form may be lower in it) and with the slab scaled to its own lattice, at 510 eV (570 for vdW-DF2). The free adsorbate is in a box, at Γ with 0.01 eV of smearing, relaxed from a conformer that the learned potential OrbMol chose. The DFT code's cutoffs are the middle of a smooth edge, and its single points have its search for lower electronic states. The slab's runs have no spin.", "slab": "The slab was cut from the bulk crystal, with 4 atomic layers. The lowest 2 are held at the bulk's places. Its cell has 64 W and 8 O, and one adsorbate on one side, which is 0.88 per nm².", "search": "The learned potential PET-MAD with D3 and another learned potential proposed poses from 240 starts and 48 further moves. DFT took a few steps in 10 trials, and went on to relax 2. The search was for the whole molecule, and didn't look for its reactions, whose products may lie much lower. Starts were put in contact, so a barrier may lie between the gas and a structure here.", "known_errors": "This sort of face wasn't checked against measurements. On others r²SCAN+rVV10 mostly bound small adsorbates too strongly, with mean errors of 23% for atoms, radicals and CO on bare metals, 31% for other molecules there and 41% on bare conducting compounds. Against the RPA on its own structures, on Cu, Ru, Mo and TiN, r²SCAN+rVV10 bound molecules more strongly by 0.42 eV on average (44%, in 38 cases), and atoms and radicals by 0.45 eV (12%, in 17). rev-vdW-DF2 did so by 21% and 13%. In 70 random cases, two searches that were at least as thorough as this one differed by over 0.05 eV in five (by up to 1.2 eV, or about 50%), and in a sixth only one of them found a minimum with the molecule whole. So a lower structure is missed in a few per cent or more. In 25 cases, 1.3 to 2 times the area moved the energy by 0.02 eV on average (1%), and 0.19 at most. On ten metallic faces two more held layers moved CO's and O's energies by 0.06 eV on average (2%), and by 0.13 at most.", "adsorption_energy_eV": {"r²SCAN+rVV10": -3.89, "rev-vdW-DF2": -3.53, "vdW-DF2": -2.06}, "agreement": "The 3 functionals agree on the sign. They span 1.83 eV, or 47% of r²SCAN+rVV10's value.", "in_r²SCAN+rVV10": {"geometry": {"about": "A bond here is a distance within 0.4 Å of the sum of two covalent radii, or 0.3 Å with H.", "binding": "2 of its C are each bonded to 3 W of the surface. Within the slab 2 W–O bonds opened and 2 W–O bonds formed.", "bonds_to_the_surface": {"adsorbate C (which had bonds to 2 C) to surface W (which had 1 O among its neighbours)": {"ang": [2.17, 2.38, 2.4], "bond_index_ICOBI": [0.56, 0.28, 0.27]}, "adsorbate C (which had bonds to 2 C) to surface W (which had 2 O among its neighbours)": {"ang": [2.17, 2.28, 2.37], "bond_index_ICOBI": [0.59, 0.34, 0.27]}}, "height_of_its_lowest_C_over_the_outermost_O_ang": 0.4, "its_most_changed_bonds_free_and_adsorbed_ang": {"C–C": [[1.205, 1.428], [1.453, 1.527], [1.453, 1.524], [1.532, 1.527]]}, "largest_move_in_the_slab_but_for_H_ang": {"O": 2.58}, "shortest_distance_to_its_periodic_images_ang": 5.54}, "parts_of_the_energy_eV": {"straining_the_slab": 0.61, "straining_the_adsorbate": 3.82, "between_its_periodic_images_without_the_slab": 0.01, "joining_the_two_in_those_shapes": -8.33}, "rVV10's_term_within_the_whole_eV": -0.73, "bader_charges_e": {"net_on_the_adsorbate's_atoms": -0.99, "at_its_closest_bonds_before_and_after": {"surface W (which had 2 O among its neighbours)": [0.64, 0.62], "adsorbate C (which had bonds to 2 C)": [-0.21, -0.66], "surface W (which had 1 O among its neighbours)": [0.38, 0.7]}}, "dipole_of_the_free_adsorbate_debye": 0.13, "work_function_clean_and_covered_eV": [5.13, 4.51], "d_band_centre_of_the_clean_site_from_the_fermi_level_eV": {"W": -0.18}, "other_relaxed_structures": [{"binding": "2 of its C are each bonded to 3 W of the surface. Within the slab 2 W–O bonds opened and 2 W–O bonds formed.", "closest_bonds": ["adsorbate C (which had bonds to 2 C) to surface W (which had 2 O among its neighbours), 2.18 Å", "adsorbate C (which had bonds to 2 C) to surface W (which had 1 O among its neighbours), 2.19 Å"], "energy_from_the_same_zero_eV": -3.75}], "structure": {"about": "In Å, from the slab's nearest atom, with z along the outward normal.", "cell_ang": [[10.951, 0.0, 0.0], [-3.65, 10.325, 0.0], [0.0, 0.0, 32.0]], "adsorbate": ["C 0.02 1.03 3.76", "C -0.70 0.11 2.78", "C -1.30 0.78 1.55", "C -2.46 1.61 1.61", "C -3.04 1.99 2.97", "C -2.58 3.38 3.41", "H 0.73 1.66 3.25", "H 0.56 0.42 4.49", "H -0.68 1.66 4.31", "H -1.51 -0.45 3.27", "H 0.00 -0.68 2.47", "H -4.13 1.97 2.92", "H -2.74 1.24 3.71", "H -1.50 3.49 3.34", "H -2.87 3.56 4.45", "H -3.04 4.15 2.80"], "nearest_atoms_of_the_slab": ["W 0.00 0.00 0.00", "W -3.55 2.45 -0.07", "W -2.70 -0.10 -0.01", "W -0.94 2.55 0.00", "O 1.52 0.85 1.13", "O -4.91 3.39 1.14", "O 0.55 3.41 1.18", "O 2.37 -1.81 1.14", "O -3.12 -1.81 1.17", "W -1.83 5.16 -0.07", "O -6.63 0.80 1.15", "W -4.46 5.03 -0.03", "W 0.90 -2.58 -0.09", "O -0.41 5.95 1.14", "W 1.88 2.50 -0.05", "W -1.73 -2.71 -0.01", "W -6.37 2.52 -0.02", "O -5.89 5.95 1.12", "W 2.83 -0.13 -0.02", "W -1.75 1.19 -2.26", "W -5.44 -0.10 -0.15"]}}, "as_the_other_functionals_relaxed_it": {"rev-vdW-DF2": {"lattice_longer_by_percent": 0.3, "bond_from_its_C_to_W_ang": 2.17}, "vdW-DF2": {"lattice_longer_by_percent": 2.7, "bond_from_its_C_to_W_ang": 2.25}}, "orbital_levels_from_the_vacuum_eV": {"about": "An empty level within 1.2 eV of the vacuum is left out.", "r²SCAN+rVV10": {"free_adsorbate": {"highest_filled": -6.05}}}, "runs_below": "They are those on the slab with its adsorbate, and any that ran out of memory. The references' had like inputs, and are left out with their warnings. The first steps were stopped after six on purpose, which the DFT code can call a failure.", "run_times": ["run in the DFT code that needed more memory, 3 runs: 30 to 125 s each on 8 vCPUs (AMD EPYC).", "relaxations with a learned potential, and not DFT (88 atoms): 49 s on one shared H100.", "search for poses with the learned potential PET-MAD-S 1.6.0 and D3 (88 atoms): 875 s on 16 vCPUs (AMD EPYC).", "r²SCAN+rVV10 first steps from several poses in the DFT code, 3 runs (88 atoms): 1,678 to 2,973 s each on 8 vCPUs (AMD EPYC).", "r²SCAN+rVV10 relaxation, 2 runs (88 atoms): 894 to 1,185 s each on 8 vCPUs (AMD EPYC, Intel Xeon).", "r²SCAN+rVV10 single point, 2 runs (88 atoms): 290 to 500 s each on 16 vCPUs (AMD EPYC).", "rev-vdW-DF2 relaxation (88 atoms): 507 s on 8 vCPUs (AMD EPYC).", "rev-vdW-DF2 single point (88 atoms): 89 s on 16 vCPUs (Intel Xeon).", "vdW-DF2 relaxation (88 atoms): 764 s on 16 vCPUs (Intel Xeon).", "vdW-DF2 single point (88 atoms): 203 s on 16 vCPUs (Intel Xeon)."]}